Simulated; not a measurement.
{"formula": "Mn2H2I7", "space_group": "P1", "property": "Bader charges", "method": {"name": "r²SCAN+U+rVV10 (U = 1.7 eV on Mn), with Bader's analysis of the density", "program": "our DFT code", "known_error": "In our tests on over 100 crystals, our DFT code's and VASP's mean charges of an element differed by 0.01 e in the median, and by about 0.3 e at most, in perchlorates, where our DFT code's match a calculation with all the electrons."}, "notes": ["Sites are numbered by element in the order of the structure's list, and are given only where an element's atoms differ by 0.05 e or more.", "A Bader charge is not an oxidation state: in a salt it's usually smaller, and in an alloy it also counts how the atoms share the space.", "Our own script averages the atoms' charges, and gives any maximum of the density on a bond between two like atoms of a non-metal or metalloid to those atoms.", "Electrons between the atoms, as in an electride, count as an atom's unless the density has a maximum there.", "The values leave out spin–orbit coupling.", "The remaining notes are on the crystal's structure and ground state.", "r²SCAN+U+rVV10 can choose the wrong magnetic order, or give one to a crystal that really has none."], "caution": "The crystal's structure or ground state is in some doubt; see the notes after the results.", "structure": {"cell": {"a": 7.056, "b": 7.069, "c": 7.491, "alpha": 94.55, "beta": 78.55, "gamma": 77.8}, "sites": [["Mn", "1a", 0, 0, 0], ["Mn", "1a", 0.4134, 0.255, 0.1028], ["H", "1a", 0.2723, 0.59, 0.5187], ["H", "1a", 0.862, 0.602, 0.7182], ["I", "1a", 0.071, 0.1893, 0.3234], ["I", "1a", 0.2139, 0.6253, 1.0243], ["I", "1a", 0.3282, 0.0663, 0.7777], ["I", "1a", 0.5056, 0.4641, 0.4449], ["I", "1a", 0.6554, 0.9082, 0.1688], ["I", "1a", 0.7663, 0.3278, 0.8997], ["I", "1a", 0.9235, 0.7785, 0.6058]], "relaxed_in": "r²SCAN+U+rVV10 (U = 1.7 eV on Mn)", "starting_structure": "a calculated one from the Alexandria database"}, "values": {"mean_charges_e": {"Mn": 1.21, "H": -0.01, "I": -0.34}, "charges_of_unlike_sites_e": {"I1": -0.55, "I2": -0.49, "I3": -0.47, "I4": -0.01, "I5": -0.46, "I6": -0.46, "I7": 0.06}, "mean_basin_volumes_Å3": {"Mn": 13.3, "H": 7.0, "I": 44.9}}, "ground_state": {"method": "r²SCAN+U+rVV10", "program": "our DFT code", "energy_above_hull_meV_per_atom": 77, "magnetic_order": "ferromagnetic", "kind_of_order_is_decided_in_this_method": false}, "notes_on_the_results": {"notes": ["The remaining notes are on the crystal's structure and ground state.", "The crystal's relaxation moved far from the starting structure.", "The magnetic order is undecided, since the lowest states are too close to rank with confidence.", "The crystal comes out as a metal with its U, which suits insulators: a U favours moments, and an order of charges or orbitals that would open a gap can be missed.", "Spin–orbit coupling takes the ground state's density of states at the Fermi level from 0.18 to 0.31 per eV per atom."]}, "run_times": {"this_property": ["Our DFT code, r²SCAN+U+rVV10 single point with Bader charges (11 atoms, 336 k-points, spin-polarised): 5.3 min on 16 vCPUs (Intel Xeon)."]}}